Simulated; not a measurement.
{"formula": "Rb2KLuCl6", "space_group": "Fm-3m", "property": "band gap", "method": {"name": "HSE06, without phonons or spin–orbit coupling, but for the values that name the coupling", "program": "dft"}, "values": {"band_gap_eV": 6.23, "gap_type": "direct", "valence_top_at": "Γ", "conduction_bottom_at": "Γ", "least_direct_gap_eV": 6.23, "band_gap_with_spin_orbit_eV": 6.21}, "structure": {"cell": {"a": 10.907}, "sites": [["Rb", "8c", 0.25, 0.25, 0.25], ["K", "4a", 0, 0, 0], ["Lu", "4b", 0.5, 0.5, 0.5], ["Cl", "24e", 0.2656, 0, 0]], "relaxed_in": "r²SCAN+rVV10", "starting_structure": "a calculated one from the Materials Project"}, "ground_state": {"method": "r²SCAN+rVV10", "program": "dft", "energy_above_hull_meV_per_atom": 48, "band_gap_eV": 5.53, "magnetic_order": "none"}, "notes_on_the_results": {"notes": ["The gap with spin–orbit coupling is HSE06's, less the 0.02 eV that the coupling takes from the gap in r²SCAN on this structure."], "on_the_method": {"known_error": "In our tests on 19 halides to which it gave over 6 eV, HSE06 was 2 eV narrower than the measured gap on average."}}, "run_times": {"this_property": ["HSE06 single point with band energies (10 atoms, 16 k-points, bands at 2 k-points): 26 s on 16 vCPUs (Intel Xeon).", "r²SCAN single point, 2 runs (10 atoms): 7 s (3×3×3 k-mesh) and 12 s (5×5×5 k-mesh) on 4 vCPUs (Intel Xeon).", "r²SCAN single point with band energies, 2 runs (10 atoms, 3×3×3 k-mesh): 8 s (bands at 2 k-points) and 12 s (bands at 20 k-points) on 4 vCPUs (Intel Xeon).", "r²SCAN+SOC single point with band energies (10 atoms, 3×3×3 k-mesh, with a search for the band edges over many further k-points): 8 s on 16 vCPUs (Intel Xeon).", "Together these used 12 vCPU-minutes.", "Of these, the runs added for a study of the band edges with spin–orbit coupling (methods run: r²SCAN, r²SCAN+SOC) used 4.7 vCPU-minutes.", "A calculation may also rest on runs that weren't added for it."]}}